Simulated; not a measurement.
{"fragment": "HCHO", "formula": "CH2O", "covered_by": "C6H6*, 3 in the cell, or 1.7 a nm²", "abbreviations": {"C6H6": "benzene, C6H6"}, "face": "Mo(110)", "about": "Part of a network of reactions for the thermal atomic layer deposition of Mo on itself. The slab was cut from the crystal at rev-vdW-DF2's lattice (a = 3.149 Å), and is 6.7 Å thick, with its lowest 50% of atoms held. In rev-vdW-DF2's tests of this slab with Cl, CO and an adatom, a finer k-mesh than the energies' moved an energy of adsorption by up to 0.03 eV (1.5%), a wider cell (where the site was the same) by 0.02 eV (0.8%), and more held layers by 0.02 eV (0.9%), where the percentages are of those energies' mean size. ", "method": "Plane-wave PAW DFT in our DFT code. rev-vdW-DF2 made the structures and vibrations, from starts that learned potentials proposed, and r²SCAN+rVV10, optB88-vdW and RPBE are single points on those structures. optB88-vdW is close kin to rev-vdW-DF2, so their agreement shows little. RPBE has no dispersion, so it binds large fragments too weakly, to the slab and to each other. A star marks what is adsorbed. Energies are electronic, with no zero-point energy unless they say so. PET-MAD ran with D3 dispersion. The slab is Mo100, with its lowest 50 atoms held, in a cell of 1.75 nm² by 22.5 Å, with a dipole correction. Its k-mesh is 2×2 shifted for structures and 3×3 for energies, which are extrapolated from a Gaussian smearing of 0.2 eV. Each energy had a search for lower electronic states. rev-vdW-DF2's also tested for a magnet, and the other methods have spin only where it found one. In a bond or a structure the slab's atoms are marked (s) and the layer's (l), and z is from the slab's highest atom under the layer alone. Atoms count as bonded within 1.22 times the sum of their covalent radii plus 0.1 Å, and hollows of different stacking aren't told apart. Wavenumbers are with the slab held still, so by the reduced mass the stretch of a bond to one of its atoms is too low, by up to about half where that atom is much the lighter. The layer is held still too, so the stretch of a heavy atom's bond to one of its light atoms can be several times too low. The layer's copies are spectators, and whatever the equation names is added to them. Every structure has that same count, which stay whole on the slab but are arranged anew, and its energy is taken against the layer alone, as its own search arranged it, which needn't be the lowest way. What is added can squeeze the spectators into the rest of a small cell, which can cost more than on a wide face at this coverage. Only a metal atom that is added, bare or in a complex, may bond to spectators, and not if one of its ligands is their like. Any other bond to one counts as another species, and so as another step. Whether such a layer would form, or last at a process's temperature, isn't tested here.", "the_layer_alone_in_rev-vdW-DF2": {"copies_by_their_bonds": {"C to 1 Mo (×3); C to 2 Mo (×2); C to 3 Mo": 3}}, "known_errors": ["Against 9 binding energies of H, O and small molecules on Ru, Rh and Ir, derived from measurements, the mean absolute error was 0.33 eV (29% of the mean size) in rev-vdW-DF2, 0.49 (43%) in r²SCAN+rVV10, 0.33 (29%) in optB88-vdW and 0.29 (25%) in RPBE. In rev-vdW-DF2, all of them were too strong. RPBE's error is mostly that of NH₃ and two alkanes, which it binds too weakly or not at all. In rev-vdW-DF2, 7 differences between them of over 0.2 eV (0.61 on average) were 25% off, and 100% had the right sign. So rev-vdW-DF2 missed our pass mark (0.2 eV and 25%, with differences under 50% off and 85% right in sign). Trends between faces are barely tested. No measured case had a halogen, a precursor or a large ligand, or was on Mo or a compound.", "That check is of clean faces. Among spectators only two values were checked, water's binding among O on Ru and CO's barrier to burning among O on Rh (with 0.44 of a layer, against the measured 0.5), and the mean absolute error was 0.18 eV (20% of the mean size) in rev-vdW-DF2, 0.33 (37%) in r²SCAN+rVV10, 0.18 (21%) in optB88-vdW and 0.27 (30%) in RPBE. These are too few for a pass.", "A lower arrangement may exist. A fragment that is no step's reactant has seldom had such a start.", "Of 161 random states and tops on covered faces, a search twice as long from another seed found one lower by over 0.1 eV for 29 (18%), by 1.12 eV at most, and only a higher one for 25. It found one for 1 of the 2 that had none.", "In 14 random cases with no spin in the narrower cells, VASP's r²SCAN+rVV10 gave the saddles' heights over their two ends within 0.008 eV of this program's on average (1.0% of their mean size), and 0.04 eV at worst."], "search": "The learned potential PET-MAD relaxed 73 starts, and then 48 changes to the lowest. Another learned potential relaxed the lowest again. DFT relaxed 4 of the proposed structures.", "reaction": "HCHO(g) → HCHO*", "its_energy_eV": {"covered": {"rev-vdW-DF2": -2.4, "r²SCAN+rVV10": -2.68, "optB88-vdW": -2.35, "RPBE": -1.42, "range": "1.26 eV, 57% of their mean size (0.33 eV without RPBE)", "signs": "agree"}, "clean": {"rev-vdW-DF2": -2.39, "r²SCAN+rVV10": -2.68, "optB88-vdW": -2.33, "RPBE": -1.57}}, "rise_from_the_clean_face_eV": {"rev-vdW-DF2": 0.0, "r²SCAN+rVV10": 0.0, "optB88-vdW": -0.01, "RPBE": 0.15, "range": "0.16 eV, of values near zero (0.01 eV without RPBE)", "signs": "too near zero to tell"}, "in_rev-vdW-DF2": {"bonded": "C to 3 Mo; H to 1 Mo; O to 2 Mo", "bonded_on_the_clean_face": "C to 3 Mo; H to 1 Mo; O to 2 Mo", "bonds_to_the_slab_Å": {"C1–Mo(s)": [2.28, 2.51, 2.52], "H2–Mo(s)": [2.08], "O4–Mo(s)": [2.11, 2.23]}, "own_bonds_Å": {"C1–H2": 1.15, "C1–H3": 1.11, "C1–O4": 1.44}, "bader_charge_e": -1.03, "bader_charges_e": {"C1": 0.01, "H2": -0.02, "H3": 0.04, "O4": -1.05}, "work_function_eV": {"the_layer_alone": 3.73, "with_it": 3.72}, "wavenumbers_cm-1": "166 208 308 388 426 514 842 1063 1137 1361 2417 2911", "to_the_nearest_spectators_Å": ["O4–H(l) 2.63", "O4–H(l) 3.06", "H2–H(l) 4.00"], "structure_Å": "C1 0.00 0.00 1.60; H2 0.35 1.05 1.91; H3 0.37 -0.65 2.41; O4 -1.44 0.00 1.55; Mo(s) -1.31 -1.25 -0.14; Mo(s) 1.39 -1.23 -0.10; Mo(s) 0.60 1.34 -0.14; Mo(s) -2.22 1.30 -0.08; H(l) -1.62 -2.43 2.54; H(l) -4.04 1.23 2.59; H(l) -0.11 4.99 2.48"}, "notes": ["Some of the clean face's values are from a cell of another width."], "run_times": ["a search for a fragment's layers with the learned potential PET-MAD (172 atoms): 2,164 s on 16 vCPUs (Intel Xeon).", "anneals by molecular dynamics, and relaxations with a learned potential, and not DFT (136 atoms): 90 s on one shared H100.", "relaxations with a learned potential, and not DFT, 2 runs (136 to 140 atoms): 2 to 3 s each on one shared H100.", "rev-vdW-DF2 relaxation of a slab in our DFT code, 8 runs (136 to 140 atoms): 150 to 669 s each on 16 vCPUs (AMD EPYC, Intel Xeon).", "rev-vdW-DF2 single point on a slab in our DFT code, with a search for lower electronic states, 4 runs (136 to 140 atoms): 117 to 1,660 s each on 16 vCPUs (AMD EPYC, Intel Xeon).", "a search for a fragment's poses with the learned potential PET-MAD (104 atoms): 108 s on 16 vCPUs (AMD EPYC).", "a search for a fragment's poses among spectators with the learned potential PET-MAD (140 atoms): 466 s on 16 vCPUs (Intel Xeon).", "r²SCAN+rVV10 single point on a slab in our DFT code, with a search for lower electronic states, 2 runs (136 to 140 atoms): 217 to 258 s each on 16 vCPUs (AMD EPYC).", "optB88-vdW single point on a slab in our DFT code, with a search for lower electronic states, 2 runs (136 to 140 atoms): 193 to 295 s each on 16 vCPUs (Intel Xeon).", "RPBE single point on a slab in our DFT code, with a search for lower electronic states, 2 runs (136 to 140 atoms): 91 to 112 s each on 16 vCPUs (AMD EPYC).", "rev-vdW-DF2 force constants of an adsorbate by finite differences in our DFT code (140 atoms): 1,212 s on 16 vCPUs (Intel Xeon)."]}